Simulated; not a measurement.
{"formula": "Ca2CuFeO3S", "space_group": "P4/nmm", "property": "Bader charges", "method": {"name": "r²SCAN, with Bader's analysis of the density", "program": "our DFT code", "known_error": "In our tests on over 100 crystals, our DFT code's and VASP's mean charges of an element differed by 0.01 e in the median, and by about 0.3 e at most, in perchlorates, where our DFT code's match a calculation with all the electrons."}, "notes": ["A Bader charge is not an oxidation state: in a salt it's usually smaller, and in an alloy it also counts how the atoms share the space.", "Our own script averages the atoms' charges, and gives any maximum of the density on a bond between two like atoms of a non-metal or metalloid to those atoms.", "The remaining notes are on the crystal's structure and ground state.", "r²SCAN can choose the wrong magnetic order, or give one to a crystal that really has none."], "caution": "The crystal's structure or ground state is in some doubt; see the notes after the results.", "values": {"mean_charges_e": {"Ca": 1.57, "Cu": 0.42, "Fe": 1.72, "O": -1.37, "S": -1.18}, "mean_basin_volumes_Å3": {"Ca": 12.1, "Cu": 12.3, "Fe": 7.8, "O": 13.6, "S": 22.7}}, "structure": {"origin_choice": 2, "cell": {"a": 3.8, "c": 14.951}, "sites": [["Ca", "2c", 0.25, 0.25, 0.1894], ["Ca", "2c", 0.25, 0.25, 0.4137], ["Cu", "2a", 0.75, 0.25, 0], ["Fe", "2c", 0.25, 0.25, 0.6893], ["O", "2c", 0.25, 0.25, 0.5629], ["O", "4f", 0.75, 0.25, 0.2877], ["S", "2c", 0.25, 0.25, 0.9027]], "relaxed_in": "r²SCAN", "starting_structure": "a calculated one from the Materials Project"}, "ground_state": {"method": "r²SCAN", "program": "our DFT code", "energy_above_hull_meV_per_atom": 15, "magnetic_order": "antiferromagnetic"}, "notes_on_the_results": {"notes": ["The remaining notes are on the crystal's structure and ground state.", "Without a U, the gap in r²SCAN of a compound with moments on an open d shell can be several times too narrow."]}, "run_times": {"this_property": ["Our DFT code, r²SCAN single point with Bader charges (32 atoms, 100 k-points, spin-polarised): 33 s on 16 vCPUs (AMD EPYC)."]}}